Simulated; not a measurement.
{"formula": "DyCu3Fe4O12", "space_group": "Im-3", "property": "relaxed structure and formation energy", "method": {"name": "r²SCAN+U (U = 2.5 eV on Fe)", "program": "our DFT code", "known_error": "On oxides and halides with a U in our tests, it missed measured formation enthalpies by 0.03 eV per atom and volumes by 1% on average. Its competing phases and elements may have used any of our builds. Put on one zero, their energies agreed within 0.13 meV per atom in nine of ten, but about one magnetic run in fifty ended in another state."}, "notes": ["A learned potential took the relaxation's first steps, and DFT finished it. No distortion of lower symmetry was looked for, except any that an order of spins or orbitals brings, so the crystal may be unstable against one.", "The hull is built from a list of measured and predicted phases of these elements, in the same method. Most of those were relaxed by a learned potential and then loosely by DFT, which in a few left the potential's cell as it was.", "The energies of the metals with a U, and of O₂, F₂ and Cl₂, each have a shift that is fitted to measured formation enthalpies.", "The measured crystal that matches it was made under high pressure, and may be only metastable at normal pressure.", "Our list of phases has no other structure of this formula, so none was compared.", "Dy is calculated as trivalent, with its 4f electrons held in the core, so their moment and levels are left out. Its PAW file is pslibrary's, regenerated with an added f projector that was set by agreement with VASP.", "Holding 4f in the core leaves false steps in formation energy from one lanthanide to the next. In our tests against measurement, and relative to La₂O₃, the sesquioxides in plain r²SCAN are bound too weakly by 0.4 eV for each Pr, 0.25 for Nd and 0.1 for Sm, and too strongly by up to 0.1 for Tb to Er and 0.2 for Tm. Gd's and Lu's, with 4f in the valence, are 0.15 and 0.2 too weak on that scale. The steps are smaller in alloys. The energy above the hull mostly cancels these steps. r²SCAN binds monovalent Cu in oxides too weakly against divalent Cu and the metal, by about 0.1 eV for each Cu atom in our test against measurement. So it makes Cu₂O unstable against CuO and Cu, though the real one is stable. A frozen 4f shell overstates the lanthanides' contraction. In our r²SCAN tests against measured cells, insulators' volumes were typically 2% too large with Pr or Nd and 1 to 2% too small with Dy to Tm, against 0.5% too large with Y, La or Lu.", "Its gap is called direct or indirect in the zone of the magnetic cell, which is twice as large as the crystal's primitive cell and folds its bands.", "In our tests on oxides, the gap in r²SCAN with a U missed measured ones by 0.5 eV on average, and was about as often too wide as too narrow.", "r²SCAN+U can choose the wrong magnetic order, or give one to a crystal that really has none."], "structure": {"cell": {"a": 7.361}, "sites": [["Dy", "2a", 0, 0, 0], ["Cu", "6b", 0, 0.5, 0.5], ["Fe", "8c", 0.25, 0.25, 0.25], ["O", "24g", 0, 0.1646, 0.3082]], "relaxed_in": "r²SCAN+U (U = 2.5 eV on Fe)", "before_relaxation": {"source": "a measured one from the Crystallography Open Database", "space_group": "Im-3", "cell": {"a": 7.314}, "sites": [["Dy", "2a", 0, 0, 0], ["Cu", "6b", 0, 0.5, 0.5], ["Fe", "8c", 0.25, 0.25, 0.25], ["O", "24g", 0, 0.1753, 0.3013]]}}, "values": {"formation_energy_eV_per_atom": -1.621, "energy_above_hull_meV_per_atom": 24, "band_gap_eV": 0.97, "gap_is_direct": true, "least_direct_gap_eV": 0.97, "density_g_per_cm3": 6.4, "volume_Å3_per_atom": 9.97, "magnetic_order_without_4f_moments": "antiferromagnetic", "kind_of_order_is_decided_in_this_method": true, "net_moment_without_4f_moments_μB_per_formula_unit": 0.0, "dimensions_of_bonding": 3, "is_polar": false, "nearest_neighbours_Å": {"Cu–O": 1.86, "Fe–O": 1.99, "Dy–O": 2.57}, "neighbours": {"Dy": "12 O at 2.57 Å [DyO₁₂ icosahedron]", "Cu": "4 O at 1.86 Å [CuO₄ square, angles 81 to 99°]", "Fe": "6 O at 1.99 Å [FeO₆ octahedron]", "O": "1 Cu at 1.86 Å, 2 Fe at 1.99 Å and 1 Dy at 2.57 Å"}, "shortest_distances_of_other_pairs_Å": {"Dy–Fe": 3.19, "Cu–Fe": 3.19, "Dy–Cu": 3.68, "Cu–Cu": 3.68, "Fe–Fe": 3.68}, "lowest_mixture_of_other_formulas": [{"formula": "Fe2O3", "space_group": "R-3c", "share_of_atoms": 0.5, "formation_energy_eV_per_atom": -1.703, "structure_is_from": "the Materials Project"}, {"formula": "DyCu2O4", "space_group": "I4_1/a", "share_of_atoms": 0.35, "formation_energy_eV_per_atom": -2.016, "structure_is_from": "the Materials Project"}, {"formula": "Cu3O4", "space_group": "P2_1/c", "share_of_atoms": 0.117, "formation_energy_eV_per_atom": -0.753, "structure_is_by_analogy": true}, {"formula": "O2", "share_of_atoms": 0.033}], "energy_above_that_mixture_meV_per_atom": 24}, "measured": ["Measured at 300 K: a = 7.314 Å (Yamada et al., Inorganic Chemistry, 2013; COD 4336929). That crystal was made under high pressure. The relaxed volume is 1.9% larger. In the measured cell, the relaxed fractional coordinates put every atom within 0.10 Å of its measured place. One Cu atom's 4 nearest O in the measured crystal lie at a mean of 1.94 Å, and in the relaxed one the same atoms lie at a mean of 1.86 Å. Either the calculation or the measurement may be at fault, since published coordinates are often much less sure than the cell.", "Measured: volume 9.78 Å³/atom (300 K, diffraction)."], "notes_on_the_results": {"notes": ["Through its 12 O, Dy shares faces with 8 Fe, and edges with 6 Cu. Through its 4 O, Cu shares edges with 2 Dy, and corners with 8 Fe. Through its 6 O, Fe shares faces with 2 Dy, and corners with 6 Cu and 6 Fe (Fe–O–Fe 135°).", "The formation energy is relative to hcp Dy (taken without spin, though weak 5d moments would lower that metal by about 20 meV per atom in r²SCAN with 4f frozen), fcc Cu, Fe's fitted energy and O₂'s fitted energy.", "The relaxed crystal is itself among the listed phases, one from the Materials Project, and the Materials Project or the COD lists a sample in its space group.", "Occupations of the d shells' natural orbitals, out of 1 for each spin, with U = 2.5 eV on Fe: Fe, majority 1.00, 0.99 × 2, 0.98 × 2 and minority 0.27 × 2, 0.11, 0.09 × 2."]}, "run_times": {"relaxation_and_ground_state": ["Our DFT code, r²SCAN+U single point, 6 runs (20 atoms): from 10 s (4×4×4 k-mesh, spin-polarised) to 19 s (6×6×6 k-mesh, spin-polarised, light settings) on 4 vCPUs (AMD EPYC), summing to 83 s.", "Our DFT code, r²SCAN+U single point, 8 runs (spin-polarised): from 14 s (20 atoms, 6×6×6 k-mesh, light settings) to 74 s (40 atoms, 108 k-points, light settings) on 16 vCPUs (AMD EPYC), summing to 5.0 min.", "Our DFT code, r²SCAN+U search for the lowest filling of the orbitals (20 atoms, 3×3×3 k-mesh, spin-polarised, light settings): 32 s on 4 vCPUs (AMD EPYC).", "Our DFT code, r²SCAN+U relaxation, 2 runs (spin-polarised, 5 steps): 14 s (20 atoms, 6×6×6 k-mesh) and 24 s (40 atoms, 54 k-points) on 16 vCPUs (AMD EPYC).", "Our DFT code, r²SCAN+U single point with band energies, 2 runs (40 atoms, 5×5×5 k-mesh, spin-polarised): 23 s (bands at 17 k-points) and 32 s (bands at 9 k-points) on 16 vCPUs (AMD EPYC).", "Together these used 1.9 vCPU-hours."]}}